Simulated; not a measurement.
{"formula": "TiS2", "space_group": "P-3m1", "property": "point defect", "of": {"defect": "Al on Ti's site"}, "method": {"name": "r²SCAN+rVV10 supercell at one k-point, searched from several starting structures in PBEsol, corrected for its size, and set against HSE06's band edges", "program": "VASP 6.6.1, with our DFT code for the band edges and the permittivity, and pydefect 0.10.1 for the correction", "known_error": "Twenty-four acceptors' levels were 0.26 eV from measured ones on average, and mostly too deep; formation energies were 0.5 eV off for Schottky and Frenkel pairs, nearly all in halides, and a like calculation of neutral oxygen vacancies was 0.8 eV off."}, "notes": ["Charges from +1 to −1 were calculated, in a supercell of 54 atoms whose images lie 10.2 Å apart. There, at one mean-value k-point, away from Γ, VASP relaxed seven defect structures with PBEsol, and then, with r²SCAN+rVV10, the best at each charge that the defect held. A relaxation stops, often at its first step in the second functional, once it is predicted to gain under 4 meV more in the first or 8 meV in the second, and that gain is counted. One that runs out of steps may have up to 50 meV left. The size correction (after Kumagai and Oba) uses a static permittivity of 9 to 163 by axis.", "Only the nearest neighbours are listed, so longer bonds may be left out."], "caution": "Some of these results are doubtful; see the notes after them.", "values": {"host_band_gap_eV": 0.62, "stable_charges": [0, -1], "further_charges_may_be_stable": true, "transition_levels": [{"charges": "0/-1", "above_valence_band_eV": null, "below_conduction_band_eV": null}], "formation_energy_with_fermi_level_at_valence_band_top_eV": {"0": null, "-1": 0.89}, "formation_energy_with_fermi_level_in_mid_gap_eV": 0.58, "growth_for_these_energies": {"favours_the_defect": "most", "chemical_potentials_from_elements_at_0_K_eV": {"Al": -3.0, "Ti": -4.35}, "in_equilibrium_with": ["solid TiS₃ from the Materials Project", "solid Al₂S₃ from the Materials Project"]}}, "structure": {"cell": {"a": 3.411, "c": 5.74}, "sites": [["Ti", "1a", 0, 0, 0], ["S", "2d", "1/3", "2/3", 0.2448]], "relaxed_in": "r²SCAN+rVV10", "starting_structure": "a measured one from the Crystallography Open Database"}, "ground_state": {"method": "r²SCAN+rVV10", "program": "our DFT code", "energy_above_hull_meV_per_atom": 0, "magnetic_order": "none"}, "notes_on_the_results": {"notes": ["Aligned by the mean electrostatic potential, HSE06's valence-band top lies 0.19 eV below r²SCAN+rVV10's, and its conduction-band bottom 0.31 eV above r²SCAN+rVV10's, whose gap is 0.12 eV with the supercell's settings. Unless it is said below, a deep level stays put while those edges move, so its depth changes by that edge's shift.", "The level (0/−1) isn't settled: at a charge of 0, not every starting structure settled in the search for a distortion that traps its hole. It isn't known whether the defect can turn positive.", "At a charge of −1, it has 6 S at 2.40 Å, where Ti had 6 S at 2.42 Å.", "These further numbers aren't settled. By r²SCAN+rVV10's own states, at +1, 0 and −1, (0/−1) lies 1.22 eV inside the valence band.", "These numbers aren't settled, and are only for information. With the Fermi level at the valence-band top, the formation energy came out at 0.89 eV or less at a charge of 0. A bound isn't a run's energy, but that of the next charge with a weakly bound carrier added.", "With the Fermi level at the valence-band top, the formation energy is 1.81 eV at a charge of +1. By these runs that charge is never stable, and in a larger cell the defect may not keep it.", "The remaining notes are on the crystal's structure and ground state.", "In r²SCAN+rVV10, a gap as narrow as this crystal's is often half the real one, or less."]}, "run_times": {"this_property": ["Our DFT code, r²SCAN single point, 2 runs (3 atoms): 4 s (196 k-points) and 5 s (847 k-points) on 4 vCPUs (AMD EPYC).", "Our DFT code, r²SCAN single point with band energies, 4 runs (3 atoms): from 4 s (450 k-points, bands at 6 k-points) to 6 s (450 k-points, bands at 232 k-points) on 4 vCPUs (AMD EPYC), summing to 20 s.", "Our DFT code, HSE06 single point with band energies (3 atoms, 288 k-points, bands at 3 k-points): 19 s on 16 vCPUs (AMD EPYC).", "Our DFT code, HSE06 single point (3 atoms, 288 k-points): 8 s on 16 vCPUs (AMD EPYC).", "Our DFT code, r²SCAN DFPT Γ-point phonons, permittivity and Born charges with their ground state (3 atoms, 847 k-points, 1,372-point k-mesh for the density and further k-points of its own for the field's response): 27 s on 16 vCPUs (AMD EPYC).", "pydefect, finite-size charge corrections, 6 runs: 3 to 4 s each on 4 vCPUs (AMD EPYC), summing to 21 s.", "Its runs, timed or not, include those on the perfect crystal, and any on an element, but not those behind its hull of competing phases."]}}